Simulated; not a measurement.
{"formula": "C9H12O3", "space_group": "P-1", "property": "effective masses", "method": {"name": "r²SCAN+rVV10 without spin–orbit coupling or phonons, as the bare bands' conductivity masses, averaged over each edge's carriers at 300 K", "program": "The DFT code and BoltzTraP2 26.3.1"}, "notes": ["A carrier's mass is the harmonic mean over directions.", "The distance to the next band is the least at one k-point, among the states within 0.1 eV of the edge.", "Values are capped at 50 mₑ. A heavier mass is only rough, and the interpolation's noise can make it far too light.", "Coordinates of k are in the reciprocal axes of the conventional cell.", "The remaining notes are on the crystal's structure and ground state.", "In a crystal of molecules, the gap in r²SCAN+rVV10 was typically 35 to 45% narrower than by G₀W₀ in our tests."], "structure": {"cell": {"a": 6.727, "b": 7.528, "c": 8.478, "alpha": 107.63, "beta": 99.35, "gamma": 96.89}, "sites": [["C", "2i", 0.0343, 0.1997, 0.2482], ["C", "2i", 0.1516, 0.7467, 1.0144], ["C", "2i", 0.157, 0.859, 0.8924], ["C", "2i", 0.2436, 0.8103, 0.6207], ["C", "2i", 0.3075, 0.6179, 0.9856], ["C", "2i", 0.3048, 0.6689, 0.4766], ["C", "2i", 0.2899, 1.011, 0.6167], ["C", "2i", 0.3243, 0.7994, 0.7965], ["C", "2i", 0.336, 0.6, 0.8066], ["H", "2i", 0.1699, 1.01, 0.9613], ["H", "2i", 0.2592, 0.4858, 1.008], ["H", "2i", 0.2092, 0.4958, 0.7151], ["H", "2i", 0.2333, 0.6804, 0.3557], ["H", "2i", 0.2206, 0.0184, 0.4937], ["H", "2i", 0.2609, 0.5244, 0.4749], ["H", "2i", 0.2308, 0.1098, 0.7137], ["H", "2i", 0.4494, 0.6932, 0.0786], ["H", "2i", 0.4712, 0.6991, 0.493], ["H", "2i", 0.4555, 0.0547, 0.6384], ["H", "2i", 0.4732, 0.8915, 0.8528], ["H", "2i", 0.4791, 0.5567, 0.78], ["O", "2i", 0.018, 0.762, 0.6009], ["O", "2i", 0.0413, 0.7603, 0.1153], ["O", "2i", 0.2105, 0.2137, 0.2333]], "relaxed_in": "r²SCAN+rVV10", "starting_structure": "a measured one from the Crystallography Open Database"}, "values": {"electron_mass_mₑ": 3.9, "electron_masses_by_direction_mₑ": {"at 4° from [1−10]": 1.9, "at 2° from [110]": 4.4, "normal to the ab plane": "over 50"}, "electron_density_of_states_mass_mₑ": 5.5, "effective_density_of_conduction_states_at_300_K_per_cm3": 3.3e+20, "conduction_bottom_at": "zone-boundary point k = (0.5, −0.5, 0)", "distance_to_the_next_conduction_band_eV": 0.22, "hole_mass_mₑ": 5.7, "hole_masses_by_direction_mₑ": {"at 3° from [1−10]": 2.6, "at 10° from c": 7.8, "at 23° from [110]": "over 50"}, "hole_density_of_states_mass_mₑ": 7.2, "effective_density_of_valence_states_at_300_K_per_cm3": 4.8e+20, "valence_top_at": "zone-boundary point k = (0.5, 0.5, −0.5)", "distance_to_the_next_valence_band_eV": 0.11}, "ground_state": {"method": "r²SCAN+rVV10", "program": "dft", "energy_above_hull_meV_per_atom": 144, "magnetic_order": "none"}, "notes_on_the_results": {"notes": ["The conduction band comes within 0.02 eV of its bottom at the zone-boundary point k = (0.5, 0.5, −0.5) too.", "Electrons, whose edge lies at the zone-boundary point k = (0.5, −0.5, 0): 1.86 mₑ at 4° from [1−10], 4.36 at 2° from [110] and 150 normal to the ab plane, with a harmonic mean of 3.88. Their band comes within 0.02 eV of that edge at the zone-boundary point k = (0.5, 0.5, −0.5), where the gap counts as direct. Their density-of-states mass, with all bands and valleys, is 5.52 mₑ. At the edge's own wavevector, the next band lies 0.41 eV higher. Among the states within 0.1 eV of the edge, that vertical distance falls to about 0.22 eV.", "Holes, whose edge lies at the zone-boundary point k = (0.5, 0.5, −0.5): 2.58 mₑ at 3° from [1−10], 7.76 at 10° from c and 83 at 23° from [110], with a harmonic mean of 5.67. Their density-of-states mass, with all bands and valleys, is 7.17 mₑ. At the edge's own wavevector, the next band lies 0.28 eV lower. Among the states within 0.1 eV of the edge, that vertical distance falls to about 0.11 eV.", "The remaining notes are on the crystal's structure and ground state.", "Its volume ends 7% smaller and its cell's b ends 9% shorter than in the measured structure from which it began. The calculation leaves out thermal and zero-point expansion.", "Another structure of this formula, a measured one (COD 2022053) in space group C2/m, made of separate C₆H₈O₂ molecules, lies 11 meV per atom below the crystal."], "on_the_method": {"known_error": "We have no test on crystals of molecules or on bands as narrow as its electrons' and holes', whose masses depend strongly on the functional, and whose real carriers often hop as small polarons."}}, "run_times": {"this_property": ["r²SCAN+rVV10 single point with band energies, 5 runs (48 atoms, 30 k-points): from 9 s (bands at 20 k-points) to 58 s (bands at 320 k-points) on 16 vCPUs (Intel Xeon), summing to 2.5 min.", "BoltzTraP2, band interpolation and Boltzmann transport (48 atoms, 4 bands, 349 irreducible k-points): 5 s on 4 vCPUs (AMD EPYC).", "Together these used 41 vCPU-minutes."]}}